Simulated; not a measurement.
{"formula": "K2VCl4F2", "space_group": "C2/m", "property": "refractive index and optical absorption", "method": {"name": "r²SCAN+U by independent particles, moved to HSE06's gap, without excitons, local fields, phonons or spin–orbit coupling", "program": "dft", "known_error": "We have no test on magnets, and in our tests on 54 other crystals with direct gaps over 1.2 eV, it missed the refractive index measured below the gap by 3% on average."}, "notes": ["In a magnet one shift for all transitions is crude, and those within an ion's own shell, which colour many such crystals, are missing.", "The onsets share the error of HSE06's gap. In our tests on 44 magnetic insulators of 3d metals, HSE06 missed the measured gap, mostly an edge of absorption, by 0.7 eV on average, and was usually too wide.", "The remaining notes are on the crystal's structure and ground state.", "In our tests on five chlorides and bromides, the gap in r²SCAN with a U was up to 1.5 eV too narrow. We have tested no fluoride, whose gap may be several eV too narrow.", "r²SCAN+U can choose the wrong magnetic order, or give one to a crystal that really has none.", "A U can give moments to a compound with one d electron that really has none, as it does the metal SrVO₃, and VO₂, whose ions really pair."], "values": {"refractive_index_at_long_wavelengths": 1.76, "electronic_permittivity": 3.11, "refractive_index_at_589_nm": 1.82, "refractive_index_at_589_nm_by_polarisation": {"at 48° from a": 1.74, "at 40° from c": 1.86, "along b": 1.86}, "birefringence_at_long_wavelengths": 0.1, "birefringence_at_589_nm": 0.123, "abbe_number": 16, "onset_of_direct_absorption_at_1_per_μm_eV": 3.16, "onset_above_band_gap_eV": 0.1, "onset_of_direct_absorption_at_10_per_μm_eV": 3.64, "direct_absorption_at_589_nm_per_μm": 0, "efficiency_of_an_ideal_solar_cell_0.5_μm_thick_by_direct_absorption_percent": 3.0}, "structure": {"cell": {"a": 10.791, "b": 6.967, "c": 5.384, "beta": 98.48}, "sites": [["K", "4i", 0.3373, 0, 0.6901], ["V", "2a", 0, 0, 0], ["Cl", "8j", 0.1, 0.2426, 0.7973], ["F", "4i", 0.128, 0, 0.2493]], "relaxed_in": "r²SCAN+U (U = 1 eV on V)", "starting_structure": "a calculated one from the Alexandria database"}, "ground_state": {"method": "r²SCAN+U", "program": "dft", "energy_above_hull_meV_per_atom": 14, "magnetic_order": "antiferromagnetic"}, "notes_on_the_results": {"notes": ["Every transition is moved up by 1.31 eV, which makes the least direct gap 3.06 eV, as in HSE06. That is also its band gap.", "The transition across r²SCAN+U's least direct gap is forbidden or nearly so: its Kane energy 2|p|²/m is under 0.01 eV. No transition at that point up to 3.0 eV higher has a mean Kane energy of 1 eV.", "Some polarisation reaches 1 per μm at 3.12 eV, and each has done so by 3.30 eV. But they don't all reach it at once until 3.46 eV.", "Up to 10 eV, the mean ε₂, smoothed by 0.1 eV, has 6 peaks, of which the lowest in energy and the most prominent are 1.0 at 3.7 eV, 2.8 at 5.6 eV, 4.1 at 6.9 eV and 1.8 at 9.1 eV.", "Sunlight (AM1.5G) offers 1.5 mA/cm² above the band gap of 3.06 eV, of which a film 500 nm thick on a mirror, with no reflection at its front, absorbs 1.2. With only the radiative loss of a perfect absorber with that gap, a film's efficiency would be 3.0%.", "The remaining notes are on the crystal's structure and ground state.", "The crystal lies 14 meV per atom above another structure of this formula, one from our own calculations in space group C2/m too but with its atoms arranged differently."]}, "run_times": {"this_property": ["HSE06 single point with band energies (18 atoms, 24 k-points, bands at 5 k-points, spin-polarised): 57 s on 16 vCPUs (Intel Xeon).", "r²SCAN+U single point with independent-particle optics (18 atoms, 126 k-points, 158 bands, k·p interpolation between the k-points, spin-polarised): 2.1 min on 16 vCPUs (Intel Xeon).", "r²SCAN+U single point with independent-particle optics (18 atoms, 126 k-points, 1 k-point for the optics, 41 empty bands, spin-polarised): 81 s on 16 vCPUs (Intel Xeon).", "Together these used 70 vCPU-minutes."]}}